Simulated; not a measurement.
{"material": "amorphous SiO₂/largely crystalline HfO₂ with an oxide layer of 75% Ca and 25% Sn", "family": "dipole layers between amorphous silica and largely crystalline hafnia", "design": {"dopant": "Sn", "codopant": "Ca", "share": 75}, "added_cations_1e14_per_cm2": {"Ca": 5.44, "Sn": 1.81}, "method": "Learned potentials made this structure. NEP89 quenched the two films, and PET-MAD relaxed them, and then, with every mass set to 25 u, melted the middle of the stack at 5000 K, held it at 3200 K for 4.5 ps, cooled it to 1400 K in 9 ps and then to 100 K, and relaxed it. r²SCAN at 500 eV (PAW, Γ point, dipole correction) then relaxed it for up to 12 steps, towards 0.12 eV/Å. Atoms tagged 0 stayed where the potentials put them, and those tagged 2 moved as one body. The undoped stacks' and crystalline oxides' values were calculated beforehand in the DFT code, with the same PAW files. A threshold shift is the vacuum step of a blank, which is the same stack with a layer of HfO₂, less this stack's.", "check_against_measurements": "This method missed its check: for six elements, differences between mean shifts were 0.32 V off, where 0.25 was allowed and predicting no change gives 0.44. That supports a large change's direction, and not its size. The other quantities are unchecked. No measured shift was compared for Ca. No measured shift was compared for Sn.", "limits": "There is no silicon channel, gate metal or fixed charge, and the layer was put at the interface by hand. The potentials have no explicit long-range electrostatics. PET-MAD's energies favour large dipoles more than r²SCAN's do, so it probably exaggerates differences between layers. The slab's free faces can set its gap. The melt's height is fixed by an assumed volume for each oxide, which the added thickness mostly repeats.", "note": "This is one small glass. Its step scatters from glass to glass by 0.6 to 1.2 V, depending on the layer, so only the mean of many is a prediction. A state's shares are as the DFT code divides it among the atoms, and another division would give other shares.", "zero_of_the_shifts": "The blank only adds HfO₂ to HfO₂, which should shift nothing, yet its vacuum step lies 0.26 ± 0.05 V from that of the stack with no layer, for an unknown cause. So the zero of these shifts is unsure by about that much, and those from the blank were mostly more negative than the measured ones.", "threshold_shift_of_all_cells_V": {"mean": -0.666, "standard_error": 0.08, "cells": 123, "mean_from_the_stack_with_no_layer": -0.394}, "r2SCAN": {"vacuum_step_hafnia_less_silica_eV": 0.138, "slab_gap_eV": 0.889, "highest_filled_state_shares": {"Si": 0.0, "O": 0.94, "Hf": 0.06, "Sn": 0.0, "Ca": 0.0}, "lowest_empty_state_shares": {"Si": 0.04, "O": 0.57, "Hf": 0.01, "Sn": 0.37, "Ca": 0.02}, "threshold_shift_V": -1.611, "largest_force_left_eV_per_angstrom": 0.71, "dopants": {"Ca": {"effective_coordination_number": 4.28, "oxygen_bond_angstrom": 2.356, "share_of_its_oxygens_on_Si": 0.39, "share_of_its_oxygens_on_Hf": 0.61}, "Sn": {"effective_coordination_number": 4.81, "oxygen_bond_angstrom": 2.062, "share_of_its_oxygens_on_Si": 0.33, "share_of_its_oxygens_on_Hf": 0.56}}, "Si_O_Si_bridges": 43, "oxygens_on_one_Si": 10, "O_O_bonds": 0}, "structure_from_the_learned_potentials": {"cell_angstrom": [10.5, 10.5, 29.0], "elements": "Si Si O O O O O Si O O Si O O O Si O O O Si O O Si Si O O O O Si O O O O Si O Si O Si O Si O O O O O Si O Si Si Si O O Si Si O O O O O O Si O O O O O Si O Si Si O Si O O O O Hf O Hf Hf Hf O O O O O O Hf Hf Hf O O O Hf Hf Hf O O O O O Hf O O O O Hf Hf O O Hf O Hf O O O Hf Hf O O O Hf Hf O O Hf O Hf Hf O Hf O Hf O O O O O O O O O O O O Sn Sn Ca Ca O O O Ca Ca O O O Ca O O Ca O O", "tags": "000111010100000011001001000110110001111011011111100000000101101100010110222122122112112112122112112122221111222212121212121111222122111111112222111111111111111111", "positions_angstrom": [[7.484, 8.54, 6.309], [7.099, 0.85, 6.298], [1.597, 6.34, 5.967], [6.029, 9.383, 11.768], [4.584, 5.922, 11.836], [8.643, 9.986, 11.589], [4.735, 9.194, 8.976], [1.547, 7.675, 11.158], [6.748, 2.186, 5.431], [0.746, 0.247, 11.224], [2.865, 2.581, 6.434], [6.34, 3.605, 7.542], [8.898, 7.745, 6.356], [1.711, 3.65, 5.997], [1.023, 4.974, 6.608], [5.766, 0.5, 7.198], [10.494, 4.514, 14.11], [5.865, 3.635, 11.972], [5.43, 6.338, 6.073], [4.28, 2.982, 5.794], [6.972, 1.329, 12.19], [6.027, 9.98, 8.448], [9.657, 0.68, 8.128], [8.107, 2.98, 10.579], [5.428, 6.012, 7.688], [2.886, 7.628, 7.924], [1.308, 4.886, 8.21], [0.648, 3.734, 15.385], [1.472, 6.273, 10.375], [9.919, 5.189, 6.417], [6.835, 0.186, 9.684], [9.0, 6.312, 12.921], [6.574, 5.019, 8.325], [10.076, 2.051, 8.922], [5.82, 3.424, 6.001], [1.918, 2.521, 10.328], [7.099, 10.47, 11.283], [8.084, 3.659, 13.243], [8.95, 5.008, 13.791], [6.456, 7.503, 5.643], [4.147, 1.193, 10.215], [9.935, 4.627, 9.878], [7.07, 8.876, 7.857], [1.842, 7.423, 12.677], [5.162, 4.695, 10.953], [6.365, 5.09, 9.907], [7.306, 2.913, 12.003], [1.288, 1.764, 11.612], [10.01, 9.819, 10.749], [3.097, 2.569, 8.034], [2.08, 8.963, 5.838], [1.762, 10.338, 6.668], [2.645, 7.499, 6.319], [8.332, 1.097, 7.318], [2.472, 10.2, 8.112], [7.482, 9.965, 5.498], [10.321, 6.966, 8.367], [2.624, 8.677, 10.378], [4.007, 6.961, 5.63], [0.467, 5.714, 9.274], [2.589, 8.622, 17.347], [2.395, 1.121, 5.913], [9.612, 9.982, 9.199], [4.056, 3.921, 10.067], [0.201, 0.15, 6.998], [9.241, 6.435, 7.246], [7.943, 5.784, 7.938], [9.689, 3.052, 10.202], [3.154, 8.936, 8.846], [0.045, 8.331, 11.078], [3.398, 2.47, 9.646], [5.884, 4.93, 5.345], [5.54, 4.135, 21.638], [5.542, 7.635, 21.632], [8.068, 0.642, 21.833], [9.082, 7.931, 19.699], [8.065, 7.64, 21.83], [4.284, 0.635, 23.216], [0.52, 0.676, 19.467], [9.533, 4.138, 23.228], [2.814, 7.632, 21.823], [1.791, 8.994, 14.988], [9.906, 5.174, 19.059], [0.293, 0.648, 21.634], [0.165, 2.188, 15.393], [3.737, 6.532, 15.309], [4.285, 4.133, 23.221], [3.804, 4.918, 16.621], [0.637, 8.786, 16.602], [5.574, 2.387, 23.596], [7.917, 4.182, 17.637], [0.289, 4.135, 21.645], [9.534, 7.638, 23.216], [6.038, 7.168, 18.46], [8.296, 4.03, 19.504], [3.134, 2.381, 23.65], [1.777, 9.523, 19.979], [6.931, 2.47, 20.041], [0.325, 9.39, 23.579], [0.368, 0.212, 17.487], [1.702, 9.386, 22.111], [0.291, 7.634, 21.634], [2.818, 0.638, 21.825], [3.135, 9.383, 23.637], [10.283, 7.088, 15.882], [7.704, 0.563, 19.401], [1.457, 4.442, 18.774], [1.84, 5.882, 20.096], [8.384, 5.893, 23.649], [9.537, 0.639, 23.219], [5.544, 0.645, 21.636], [1.698, 2.385, 22.124], [9.469, 9.85, 19.843], [5.573, 9.386, 23.583], [1.605, 2.377, 19.899], [6.95, 5.888, 22.121], [9.315, 0.827, 16.142], [8.065, 4.138, 21.842], [0.219, 7.825, 18.505], [3.135, 5.888, 23.647], [2.381, 7.649, 19.117], [6.952, 9.39, 22.12], [9.321, 1.963, 19.266], [8.09, 10.415, 17.563], [6.113, 0.029, 16.674], [4.695, 3.452, 15.576], [4.282, 7.633, 23.211], [1.697, 5.882, 22.124], [8.386, 9.389, 23.648], [9.267, 5.81, 17.046], [0.324, 5.89, 23.595], [6.95, 2.389, 22.126], [5.482, 5.605, 17.453], [8.164, 7.284, 18.001], [5.693, 8.529, 16.868], [2.228, 3.994, 15.171], [3.21, 3.578, 18.13], [7.236, 5.827, 19.98], [5.787, 0.845, 18.4], [2.285, 5.942, 17.705], [8.386, 2.388, 23.655], [5.573, 5.887, 23.588], [0.326, 2.385, 23.598], [2.814, 4.134, 21.838], [5.938, 7.57, 12.946], [3.699, 8.571, 15.578], [3.844, 10.283, 11.95], [3.131, 1.881, 14.986], [4.424, 8.716, 13.684], [10.376, 2.611, 11.627], [8.314, 5.22, 15.292], [10.307, 7.981, 13.708], [4.536, 2.382, 19.537], [7.38, 1.312, 15.607], [9.719, 9.706, 15.242], [7.146, 9.096, 19.939], [6.845, 3.552, 15.73], [0.275, 4.306, 16.88], [2.324, 1.571, 12.814], [2.87, 5.635, 13.461], [4.318, 7.538, 19.261], [4.314, 0.095, 15.754]]}, "structure_after_r2SCAN": {"cell_angstrom": [10.5, 10.5, 29.0], "elements": "Si Si O O O O O Si O O Si O O O Si O O O Si O O Si Si O O O O Si O O O O Si O Si O Si O Si O O O O O Si O Si Si Si O O Si Si O O O O O O Si O O O O O Si O Si Si O Si O O O O Hf O Hf Hf Hf O O O O O O Hf Hf Hf O O O Hf Hf Hf O O O O O Hf O O O O Hf Hf O O Hf O Hf O O O Hf Hf O O O Hf Hf O O Hf O Hf Hf O Hf O Hf O O O O O O O O O O O O Sn Sn Ca Ca O O O Ca Ca O O O Ca O O Ca O O", "tags": "000111010100000011001001000110110001111011011111100000000101101100010110222122122112112112122112112122221111222212121212121111222122111111112222111111111111111111", "positions_angstrom": [[7.484, 8.54, 6.309], [7.099, 0.85, 6.298], [1.597, 6.34, 5.967], [6.161, 9.18, 11.698], [4.681, 5.918, 11.775], [8.676, 9.975, 11.573], [4.735, 9.194, 8.976], [1.55, 7.646, 11.135], [6.748, 2.186, 5.431], [0.737, 0.278, 11.108], [2.865, 2.581, 6.434], [6.34, 3.605, 7.542], [8.898, 7.745, 6.356], [1.711, 3.65, 5.997], [1.023, 4.974, 6.608], [5.766, 0.5, 7.198], [9.654, 5.04, 13.799], [5.555, 3.386, 11.711], [5.43, 6.338, 6.073], [4.28, 2.982, 5.794], [6.848, 1.211, 12.143], [6.027, 9.98, 8.448], [9.657, 0.68, 8.128], [7.988, 2.894, 10.493], [5.428, 6.012, 7.688], [2.886, 7.628, 7.924], [1.308, 4.886, 8.21], [-0.22, 3.984, 14.954], [1.426, 6.225, 10.378], [9.919, 5.189, 6.417], [6.815, 0.176, 9.694], [7.631, 6.595, 12.721], [6.574, 5.019, 8.325], [10.076, 2.051, 8.922], [5.82, 3.424, 6.001], [1.817, 2.649, 10.335], [7.136, 10.374, 11.246], [7.579, 3.766, 13.041], [8.04, 5.222, 13.601], [6.456, 7.503, 5.643], [4.039, 1.315, 10.324], [9.854, 4.623, 9.864], [7.07, 8.876, 7.857], [1.753, 7.29, 12.647], [5.091, 4.648, 10.81], [6.373, 5.066, 9.91], [7.058, 2.805, 11.828], [1.169, 1.803, 11.554], [10.028, 9.813, 10.694], [3.097, 2.569, 8.034], [2.08, 8.963, 5.838], [1.762, 10.338, 6.668], [2.645, 7.499, 6.319], [8.332, 1.097, 7.318], [2.472, 10.2, 8.112], [7.482, 9.965, 5.498], [10.321, 6.966, 8.367], [2.61, 8.634, 10.363], [4.007, 6.961, 5.63], [0.432, 5.688, 9.256], [1.786, 8.707, 16.997], [2.395, 1.121, 5.913], [9.573, 9.957, 9.167], [3.876, 4.082, 9.953], [0.201, 0.15, 6.998], [9.241, 6.435, 7.246], [7.943, 5.784, 7.938], [9.589, 3.041, 10.166], [3.154, 8.936, 8.846], [0.036, 8.316, 11.038], [3.29, 2.54, 9.646], [5.884, 4.93, 5.345], [4.571, 4.226, 21.198], [4.573, 7.726, 21.192], [7.099, 0.732, 21.393], [8.236, 8.037, 19.35], [7.096, 7.731, 21.39], [3.314, 0.726, 22.776], [-0.383, 0.781, 19.059], [8.564, 4.228, 22.788], [1.844, 7.723, 21.383], [1.141, 9.062, 14.638], [9.06, 5.289, 18.689], [-0.676, 0.739, 21.194], [-0.851, 2.489, 14.893], [3.063, 6.585, 15.044], [3.316, 4.224, 22.781], [3.064, 5.063, 16.394], [-0.13, 8.925, 16.279], [4.604, 2.478, 23.156], [7.137, 4.312, 17.283], [-0.68, 4.226, 21.205], [8.565, 7.729, 22.776], [5.209, 7.302, 18.27], [7.467, 4.096, 19.146], [2.165, 2.472, 23.21], [0.822, 9.614, 19.542], [6.019, 2.559, 19.585], [-0.644, 9.481, 23.139], [-0.443, 0.382, 17.035], [0.733, 9.477, 21.671], [-0.678, 7.725, 21.194], [1.848, 0.729, 21.385], [2.166, 9.474, 23.197], [9.452, 7.263, 15.516], [6.817, 0.664, 18.952], [0.586, 4.49, 18.371], [0.951, 5.943, 19.672], [7.415, 5.984, 23.209], [8.568, 0.73, 22.779], [4.575, 0.736, 21.196], [0.729, 2.476, 21.684], [8.555, 9.956, 19.384], [4.604, 9.477, 23.143], [0.67, 2.503, 19.443], [5.981, 5.979, 21.681], [8.53, 0.927, 15.654], [7.096, 4.229, 21.402], [-0.651, 7.889, 18.077], [2.166, 5.979, 23.207], [1.513, 7.729, 18.792], [5.983, 9.481, 21.68], [8.411, 2.051, 18.823], [7.29, 10.496, 17.088], [5.39, 0.055, 16.206], [3.892, 3.74, 15.096], [3.313, 7.724, 22.771], [0.728, 5.973, 21.684], [7.417, 9.48, 23.208], [8.456, 6.01, 16.763], [-0.645, 5.981, 23.155], [5.98, 2.48, 21.686], [4.663, 5.673, 17.312], [7.3, 7.418, 17.655], [4.827, 8.602, 16.547], [1.36, 4.083, 14.713], [2.318, 3.523, 17.61], [6.362, 5.947, 19.574], [4.941, 1.002, 17.821], [1.505, 6.005, 17.358], [7.417, 2.479, 23.215], [4.604, 5.978, 23.148], [-0.644, 2.476, 23.158], [1.845, 4.225, 21.398], [5.764, 7.473, 12.657], [3.023, 8.572, 15.298], [3.924, 10.723, 12.351], [2.367, 2.044, 15.054], [4.4, 8.546, 13.547], [10.234, 2.603, 11.609], [7.34, 5.434, 15.022], [10.024, 7.967, 13.448], [3.67, 2.422, 19.198], [6.573, 1.382, 15.109], [9.064, 9.836, 14.768], [6.211, 9.181, 19.466], [6.035, 3.608, 15.488], [-0.539, 4.496, 16.476], [2.133, 1.68, 12.814], [2.62, 5.332, 13.273], [3.435, 7.73, 18.91], [3.699, 0.114, 15.016]]}, "run_times": ["melt and quench of 2 cells with the learned potential PET-MAD, 64 runs (162 atoms): 1,901 to 6,134 s each on 4 vCPUs (AMD EPYC, Intel Xeon).", "r²SCAN relaxation, 128 runs (162 atoms): 123 to 1,045 s each on 16 vCPUs (AMD EPYC, Intel Xeon).", "HSE06 single point, 4 runs (162 atoms): 644 to 1,051 s each on 16 vCPUs (Intel Xeon)."]}